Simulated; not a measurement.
{"film": "amorphous CaMgSi₂O₆", "guest": "Cu", "charge": "0", "method": "Plane-wave PAW DFT in our DFT code, at Γ, in fixed periodic cells with one added atom of the guest. Many starts were proposed by a learned potential, and r²SCAN found every structure here, with a cutoff of 330 eV, coarse grids and a held total spin. Energies are single points at those structures, with a free spin and the program's search for lower electronic states, in r²SCAN, r²SCAN+rVV10 and PBEsol at 570 eV, and in HSE06 and DD-PBE0 at 510 eV. (The cutoffs are smooth, and the program's warnings quote their upper ends, 10% higher.) Another method may prefer another site, spin or path than r²SCAN's. DD-PBE0 is PBE0 with 1/ε∞ of exact exchange, here 0.38. A full shell with a wide gap was tested for a magnetic state only in r²SCAN. There is no spin–orbit coupling, and no thermal or zero-point term. A cell's highest filled and lowest empty Kohn–Sham levels are given where they lie at the guest, shifted for its images, which can put them outside the gap.", "cells": "The film is modelled by 6 periodic cells, with no surface, which were chosen from 8 for a low energy, a wide gap and few dangling bonds. First the learned potential PET-MAD-S 1.6 quenched them from the melt at a median rate of about 70 K/ps, with springs to keep hot anions from pairing. r²SCAN, in an earlier build of our DFT code, then aged each by keeping whichever of over 100 local disturbances lowered it, and r²SCAN+rVV10 relaxed it to zero stress. This record uses 2 of them.", "check_against_measurements": "This film and charge haven't been checked. In the method's main check, which it missed, singly charged ions' barriers in SiO₂ and As₂Se₃ were about a quarter too low. Six looser comparisons were from 56% too low to 31% too high, and four disputed or doubtful measurements were missed by factors of 2 to 9.", "known_errors": "Cells' barriers scatter by a median 21% of their mean. A missed chain leaves a barrier too high, and a missed site too low. Searched twice as hard from another seed, 11 barriers under 2.8 eV moved by a mean of 7% (37% at worst). Higher ones are usually too high: 11 moved by a mean of 12% (39% at worst), mostly downwards. The RPA, at r²SCAN's structures, differed from 113 full shells' barriers by a mean of 4%, and VASP's r²SCAN from 14 barriers by 1%. In cells four times as large, 9 barriers at charge +1 moved by a mean of 1.4%, and 3 other saddles weren't found again. Real films have rarer and deeper traps, and other defects, than a few small cells do.", "film_alone": {"atoms_in_a_cell": {"Ca": 11, "Mg": 11, "O": 66, "Si": 22}, "density_g_per_cm3": 2.88, "r²SCAN_permittivity_at_Γ_as_a_median_of_three_cells": {"static": 7.91, "optical": 2.63}, "gap_at_Γ_eV": {"r²SCAN": 4.8, "r²SCAN+rVV10": 4.7, "PBEsol": 4.13, "HSE06": 5.9, "DD-PBE0": 7.95}}, "definitions": "A cell's barrier is the highest top on the lowest chain of hops found that takes the guest from its lowest site to a site at least 10 Å away, and counts from the lowest site. The search, in r²SCAN, pulled the guest from the low sites in many directions, ran elastic bands between some of them, converged the saddles that mattered, and relaxed to both sides of each. The other methods were run only at the first site and r²SCAN's one or two highest tops, so they can miss their own highest. It's that atom's own barrier, with no field and no other defect. The charge is the whole cell's, and the barrier has no correction for its images. The film's strain energy is that of its atoms as they stand, with the guest taken away, over the untouched film. Its lasting change compares the last site with the first, each emptied and relaxed. Two of the film's atoms count as bonded up to 0.33 Å over their covalent radii's sum, unless both are Si, Ge, B or P and they share two or more N, O or C neighbours. A bond is listed as broken or made only if their distance also changes by over 0.5 Å, and a metal's contacts with metals, Si or Ge aren't listed.", "this_charge's_mean_energy_over_the_stablest_at_mid-gap_eV": {"r²SCAN": 1.73, "HSE06": 2.14}, "mean_barrier_eV": {"r²SCAN": 1.59, "r²SCAN+rVV10": 1.57, "PBEsol": 1.45, "HSE06": 1.55, "DD-PBE0": 1.62}, "methods_spread_percent_of_r²SCAN's": 11, "methods_agree_on_the_cells'_order": true, "rates": {"about": "log₁₀ of the rate a second of such a move, from each method's mean barrier, with an assumed prefactor of 10¹³ a second, no field, and the film and the charge unchanged. An error of 0.2 eV is 1.5 powers of ten at 400 °C.", "100 °C": {"r²SCAN": -8.5, "r²SCAN+rVV10": -8.2, "PBEsol": -6.6, "HSE06": -7.9, "DD-PBE0": -8.9, "r²SCAN's_slowest_and_fastest_cells": [-10.9, -6.2]}, "400 °C": {"r²SCAN": 1.1, "r²SCAN+rVV10": 1.2, "PBEsol": 2.1, "HSE06": 1.4, "DD-PBE0": 0.9, "r²SCAN's_slowest_and_fastest_cells": [-0.2, 2.3]}}, "by_cell": {"cell 1": {"search": "8 paths that a learned potential proposed, 530 pulls (29 of them drawing together atoms of the film that had lost a bond) and 10 bands met 169 sites and 65 converged saddles, in 18,042 force calls, of which the last 3,935 gained little or nothing. It had gone on from a lower site that was found after it first ended.", "barrier_eV": {"r²SCAN": 1.77, "r²SCAN+rVV10": 1.73, "PBEsol": 1.71, "HSE06": 1.78, "DD-PBE0": 1.88}, "r²SCAN": {"lowest_site": {"film's_bonds_changed": {"broken": {"Ca–O": 19, "Mg–O": 12, "Si–O": 3}, "made": {"Ca–O": 15, "Mg–O": 12, "Si–O": 3}}, "neighbours_Å": "O 1.97, O 2.00, O 2.34, Mg 2.67, Ca 3.36", "guest's_Bader_charge_e": 0.07, "cell's_moment_μB": 1.0, "guest's_Hirshfeld_moment_μB": 0.38, "highest_filled_level": {"over_the_film's_valence_edge_eV": 3.75, "share_on_the_guest": 0.42}, "film's_strain_energy_eV": 1.18, "atoms_within_3.6_Å_of_the_guest_xyz": "O -0.66 1.49 -1.12; O 1.32 -0.83 1.26; O 2.02 0.55 -1.04; Mg -2.57 -0.68 0.18; Ca 0.60 0.44 -2.77; Mg 0.39 -0.14 2.91; O 1.35 2.72 0.51; Si 1.18 -2.42 1.64; Si 2.42 1.98 -0.43; O -2.74 0.96 1.28; Si -2.14 2.06 -1.22; O -0.07 -3.19 0.99; Ca -0.53 -3.11 -1.16; O 0.31 -1.79 -2.93; Ca 3.43 -0.58 0.40"}, "highest_top": {"distance_from_the_lowest_site_Å": 8.7, "film's_bonds_changed_since_then": {"broken": {"Ca–O": 8}, "made": {"Ca–O": 8, "Mg–O": 2}}, "neighbours_Å": "O 2.02, O 2.08, O 2.27", "guest's_Bader_charge_e": 0.28, "cell's_moment_μB": 1.0, "guest's_Hirshfeld_moment_μB": 0.25, "film's_strain_energy_eV": 1.45, "atoms_within_3.6_Å_of_the_guest_xyz": "O -1.74 0.97 0.35; O 1.82 0.02 -1.00; O 0.13 -0.30 2.25; Mg -1.04 1.31 2.16; Ca 0.50 -0.88 -2.61; Mg -1.38 2.15 -1.43; O 2.43 0.80 1.57; Si 2.99 0.52 0.02; Si 1.70 -0.27 2.56; O -2.46 -1.75 0.80; O -1.22 0.68 -2.85; O 0.22 2.78 1.67; Si -3.28 0.79 -0.11; Mg -1.35 -2.49 2.14"}, "hops": [{"top_eV": 1.04, "neighbours_at_the_top_Å": "O 1.96, O 2.01, Mg 2.87", "next_site_eV": 0.48, "neighbours_there_Å": "O 1.92, O 1.99, Si 2.22", "guest_moves_Å": 1.8, "film's_largest_move_Å": 2.0, "lesser_sites_passed": 3}, {"top_eV": 0.71, "neighbours_at_the_top_Å": "O 2.03, O 2.12, Si 2.24, O 2.42, O 2.49", "next_site_eV": 0.34, "neighbours_there_Å": "O 1.95, O 2.04, Si 2.24, O 2.36, O 2.50", "guest_moves_Å": 1.4, "film's_largest_move_Å": 0.8}, {"top_eV": 1.14, "top_is": "the highest point of a pull or a band, as no saddle converged", "neighbours_at_the_top_Å": "O 1.97, O 2.07, O 2.09, Ca 3.00", "next_site_eV": 0.87, "neighbours_there_Å": "O 1.91, O 1.96, O 2.32, Ca 3.16", "guest_moves_Å": 1.9, "film's_largest_move_Å": 0.6}, {"top_eV": 1.1, "top_is": "the highest point of a pull or a band, as no saddle converged", "neighbours_at_the_top_Å": "O 2.01, O 2.08, O 2.17, Ca 3.18", "next_site_eV": 0.69, "neighbours_there_Å": "O 1.96, O 2.16, Si 2.35, O 2.38", "guest_moves_Å": 0.5, "film's_largest_move_Å": 1.7, "lesser_sites_passed": 1}, {"top_eV": 1.77, "neighbours_at_the_top_Å": "O 2.02, O 2.08, O 2.27", "next_site_eV": 1.52, "neighbours_there_Å": "O 1.94, O 2.00, Mg 2.56", "guest_moves_Å": 5.4, "film's_largest_move_Å": 1.9, "lesser_sites_passed": 4}, {"top_eV": 1.75, "neighbours_at_the_top_Å": "O 2.07, O 2.10, O 2.18, Mg 2.49", "next_site_eV": 0.27, "neighbours_there_Å": "O 1.95, O 2.01, O 2.29, Mg 2.69, Ca 3.06", "guest_moves_Å": 3.1, "film's_largest_move_Å": 2.0, "lesser_sites_passed": 2}], "film's_bonds_changed_at_the_end": {"broken": {"Ca–O": 3, "Mg–O": 2}, "made": {"Ca–O": 4, "Mg–O": 3}}, "lasting_change_in_the_film_eV": -0.12}}, "cell 2": {"search": "17 paths that a learned potential proposed, 544 pulls (9 of them drawing together atoms of the film that had lost a bond) and 27 bands met 148 sites and 66 converged saddles, in 17,146 force calls, of which the last 3,787 gained little or nothing. It had gone on from a lower site that was found after it first ended.", "barrier_eV": {"r²SCAN": 1.42, "r²SCAN+rVV10": 1.41, "PBEsol": 1.19, "HSE06": 1.31, "DD-PBE0": 1.36}, "r²SCAN": {"lowest_site": {"film's_bonds_changed": {"broken": {"Ca–O": 1, "Mg–O": 1, "Si–O": 2}, "made": {"Ca–O": 2, "Mg–O": 1}}, "neighbours_Å": "O 1.92, O 2.08, Si 2.29, O 2.40", "guest's_Bader_charge_e": 0.62, "cell's_moment_μB": 1.0, "guest's_Hirshfeld_moment_μB": 0.43, "highest_filled_level": {"over_the_film's_valence_edge_eV": 2.17, "share_on_the_guest": 0.36}, "lowest_empty_level": {"over_the_film's_valence_edge_eV": 3.39, "share_on_the_guest": 0.43}, "film's_strain_energy_eV": 4.4, "atoms_within_3.6_Å_of_the_guest_xyz": "O -1.41 0.81 1.03; O 1.41 -0.61 -1.40; Si 1.19 -0.76 1.80; O -0.82 -2.23 -0.31; Si -0.70 2.22 1.48; O -0.87 2.50 -1.03; Mg 1.39 -2.42 -0.65; Si 1.83 0.73 -2.22; O 2.21 1.84 -1.02; O 1.71 -2.22 1.27; O 0.65 2.90 1.02; O 2.46 0.23 2.04; O 0.50 1.20 -3.00; Mg -1.29 -2.67 1.59; O 0.32 -1.12 3.18; Mg 0.80 3.37 -0.95"}, "highest_top": {"distance_from_the_lowest_site_Å": 3.8, "film's_bonds_changed_since_then": {"broken": {"Ca–O": 3, "Mg–O": 1}, "made": {"Ca–O": 3, "Mg–O": 1, "Si–O": 2}}, "neighbours_Å": "O 2.23, O 2.29, Si 2.46, O 2.56, Ca 2.71, Si 2.71", "guest's_Bader_charge_e": 0.15, "cell's_moment_μB": 1.0, "guest's_Hirshfeld_moment_μB": 0.36, "highest_filled_level": {"over_the_film's_valence_edge_eV": 2.95, "share_on_the_guest": 0.44}, "lowest_empty_level": {"over_the_film's_valence_edge_eV": 4.01, "share_on_the_guest": 0.34}, "film's_strain_energy_eV": 0.78, "atoms_within_3.6_Å_of_the_guest_xyz": "O -1.53 1.45 -0.74; O -1.06 0.02 2.03; Si -1.54 -1.37 1.34; Si -0.34 1.83 -1.76; O 0.24 0.55 -2.49; O -0.37 -2.45 0.85; O 0.98 2.32 -0.86; Ca 2.34 0.20 -1.36; Si 1.27 -2.35 0.48; O -2.54 -0.99 0.10; Mg -1.92 1.68 1.13; O 1.85 -2.08 -1.02; O -0.25 2.74 1.49; O 2.06 -1.68 1.74; Si 1.04 3.17 0.53"}, "hops": [{"top_eV": 1.14, "neighbours_at_the_top_Å": "O 2.10, O 2.16, O 2.23, Mg 2.87", "next_site_eV": 0.43, "neighbours_there_Å": "O 2.07, O 2.11, O 2.55, Ca 2.90", "guest_moves_Å": 1.4, "film's_largest_move_Å": 1.3, "lesser_sites_passed": 1}, {"top_eV": 1.42, "neighbours_at_the_top_Å": "O 2.23, O 2.29, Si 2.46, O 2.56, Ca 2.71, Si 2.71", "next_site_eV": 0.31, "neighbours_there_Å": "O 2.03, O 2.15, Mg 2.59, Mg 2.73", "guest_moves_Å": 4.9, "film's_largest_move_Å": 0.4, "lesser_sites_passed": 1}, {"top_eV": 0.99, "top_is": "a site with next to no barrier beside it", "neighbours_at_the_top_Å": "O 1.98, O 2.28, Ca 2.70, Ca 2.85, Ca 2.95", "next_site_eV": 0.99, "neighbours_there_Å": "O 1.98, O 2.28, Ca 2.70, Ca 2.85, Ca 2.95", "guest_moves_Å": 4.1, "film's_largest_move_Å": 0.3, "lesser_sites_passed": 2}], "film's_bonds_changed_at_the_end": {"broken": {"Ca–O": 2, "Mg–O": 1}, "made": {"Ca–O": 1, "Mg–O": 1, "Si–O": 2}}, "lasting_change_in_the_film_eV": -1.02}}}, "run_times": ["further relaxations at one charge, in r²SCAN at the searches' cutoff, in our DFT code, 2 runs (111 atoms): 1,361 to 1,466 s each on 16 vCPUs (AMD EPYC 9755, Intel Xeon).", "a stretch of the search for hops, in r²SCAN at the searches' cutoff, in our DFT code, 6 runs (111 atoms): 6,892 to 8,372 s each on 16 vCPUs (AMD EPYC, Intel Xeon).", "relaxations of the film with the guest taken out, in r²SCAN at the searches' cutoff, in our DFT code, 4 runs (110 atoms): 113 to 492 s each on 4 vCPUs (AMD EPYC 9755).", "single points in r²SCAN, with the search for lower states, in our DFT code, 9 runs (110 to 111 atoms): 63 to 771 s each on 8 vCPUs (AMD EPYC 9755).", "a stretch of the search for hops, in r²SCAN at the searches' cutoff, in our DFT code, 5 runs (111 atoms): 438 to 1,125 s each on one H100.", "searches for saddles and their ends with a learned potential, and not DFT, 4 runs (111 atoms): 280 to 506 s each on one shared H100.", "saddles from proposed paths, in r²SCAN at the searches' cutoff, in our DFT code, 2 runs (111 atoms): 146 to 371 s each on one H100.", "single points in r²SCAN, then r²SCAN+rVV10, then PBEsol, with the search for lower states, in our DFT code, 5 runs (111 atoms): 173 to 281 s each on 8 vCPUs (AMD EPYC, AMD EPYC 9755).", "single points in HSE06, then DD-PBE0, with the search for lower states, in our DFT code, 5 runs (111 atoms): 25 to 40 s each on one H100.", "bands that could complete a lower chain, in r²SCAN at the searches' cutoff, in our DFT code, 2 runs (111 atoms): 29 to 73 s each on one H100."]}